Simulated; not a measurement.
{"step": "cyclo[C(CH2CH3)(SiH)CHCHCHCH]* → cyclo[C(CH2CH3)(Si)CHCHCHCH]* + H*", "face": "CsCl-type RuSi(110)", "about": "Part of a network of reactions for the thermal atomic layer deposition of RuSi on itself. The slab was cut from the crystal at rev-vdW-DF2's lattice (a = 2.931 Å), and is 6.3 Å thick, with its lowest 50% of atoms held and Ru and Si outermost. In rev-vdW-DF2 it had the lowest surface energy of 8 endings of 5 low-index faces that aren't polar, each in its smallest cell, at chemical potentials midway between those of the film's equilibria with its two neighbouring solids. In rev-vdW-DF2's tests of this slab with Cl, CO and an adatom, a finer k-mesh than the energies' moved an energy of adsorption by up to 0.03 eV (1.5%), a wider cell (where the site was the same) by 0.02 eV (1.1%), and more held layers by 0.04 eV (2.2%), where the percentages are of those energies' mean size. The film is taken to be this form of the crystal, though it may grow in another, or be amorphous.", "method": "Plane-wave PAW DFT in our DFT code. rev-vdW-DF2 made the structures and vibrations, from starts that learned potentials proposed, and r²SCAN+rVV10, optB88-vdW and RPBE are single points on those structures. optB88-vdW is close kin to rev-vdW-DF2, so their agreement shows little, and RPBE has no dispersion, so it binds large fragments too weakly. A star marks what is adsorbed. Each fragment is alone in its cell on a clean face, where a film that grows is crowded and rough. Energies are electronic, with no zero-point energy unless they say so. The slab is Ru32Si32, with its lowest 32 atoms held, in a cell of 0.97 nm² by 25 Å, with a dipole correction. Its k-mesh is 2×2 shifted for structures and 3×3 for energies, which are extrapolated from a Gaussian smearing of 0.2 eV. Each energy had a search for lower electronic states. rev-vdW-DF2's also tested for a magnet, and the other methods have spin only where it found one. Wavenumbers are with the slab held still, so by the reduced mass the stretch of a bond to one of its atoms is too low, by up to about half where that atom is much the lighter. Reactants and products are each at their lowest found, and apart, from runs that aren't among those timed here. Atoms count as bonded within 1.22 times the sum of their covalent radii plus 0.1 Å, and hollows of different stacking aren't told apart.", "search": "The learned potential PET-MAD began 18 scans and 40 guesses with the bonds half made, and refined the lowest, which it also tried at 24 other places. Another learned potential climbed from 32 copies of the lowest tops. DFT tried 2 of the lowest paths, and a lower one may exist. Moves between sites and conformers are taken to be faster than the step. One calculator jumped between all these structures, which is the likely cause of any warning on its trajectory's energy.", "known_errors": ["Against 15 barriers of small molecules on Ru, Rh, Ir and NiAl, derived from measurements (three are those of functionals that match molecular beams, one of them RPBE), the mean absolute error was 0.41 eV (46% of the mean size) in rev-vdW-DF2, 0.50 (55%) in r²SCAN+rVV10, 0.35 (39%) in optB88-vdW and 0.16 (18%) in RPBE. On average rev-vdW-DF2 put the 7 from the gas 0.56 eV (77%) too low, the 5 splittings on the surface 0.29 eV (31%) too low and the 3 recombinations 0.28 eV (22%) too high. In rev-vdW-DF2, 29 differences between them of over 0.2 eV (0.87 on average) were 58% off, and 86% had the right sign. So rev-vdW-DF2 missed our pass mark (0.2 eV and 25%, with differences under 50% off and 85% right in sign). RPBE met it. Trends between faces are barely tested. No measured case had a halogen, a precursor or a large ligand, or was on Mo or a silicide.", "A random 162 steps were searched again on PET-MAD alone, about three times as hard and from another seed. In rev-vdW-DF2 its top was over 0.1 eV lower (about 14% of a typical barrier) in 24, and that much higher in 11. Only 10 of the lower ones were converged saddles that lead to the products, and those were at most 0.5 eV lower.", "As a test of the program alone, VASP made r²SCAN+rVV10 single points on the same structures for 1099 steps of smaller fragments without spin. Its barriers differed from our DFT code's by a mean 0.004 eV (0.6% of their mean size), and by at most 0.03."], "outcome": "The top is a saddle that was converged on DFT's forces, with a negative curvature along its mode. DFT relaxations from its two sides gave the structures before and after it. Those could stop at 0.05 eV/Å, so either may be a shelf and no true minimum.", "top_above_the_reactants_eV": {"rev-vdW-DF2": 0.6, "r²SCAN+rVV10": 0.71, "optB88-vdW": 0.69, "RPBE": 0.71, "range": "0.11 eV, 16% of their mean size (0.11 eV without RPBE)"}, "reaction_energy_eV": {"rev-vdW-DF2": 0.29, "r²SCAN+rVV10": 0.34, "optB88-vdW": 0.34, "RPBE": 0.37, "range": "0.08 eV, 24% of their mean size (0.05 eV without RPBE)", "signs": "agree"}, "rates": {"about": "By transition-state theory, at kT/h over the highest in free energy of the top and the two sides, with no tunnelling, diffusion or count of equivalent paths. Where two fragments meet, a constant is per site, and is to be multiplied by both coverages. The adsorbate's atoms vibrate harmonically on a rigid slab, with imaginary modes and those under 50 cm⁻¹ raised to that, which understates the entropy of what is loosely bound.", "°C": [200, 300, 400], "forward": {"rev-vdW-DF2_zero_point_change_to_the_top_eV": -0.11, "rev-vdW-DF2_prefactor_over_the_top_at_300_°C_per_s": "1.7e+13", "log10_rate_constant_per_s": {"rev-vdW-DF2": [7.9, 8.9, 9.6], "r²SCAN+rVV10": [6.8, 8.0, 8.8], "optB88-vdW": [7.1, 8.2, 9.0], "RPBE": [6.8, 8.0, 8.8], "range": [1.1, 0.9, 0.8], "range_without_RPBE": [1.1, 0.9, 0.8]}}, "backward": {"rev-vdW-DF2_zero_point_change_to_the_top_eV": -0.06, "rev-vdW-DF2_prefactor_over_the_top_at_300_°C_per_s": "7.9e+12", "log10_rate_constant_per_s": {"rev-vdW-DF2": [10.1, 10.6, 11.0], "r²SCAN+rVV10": [9.5, 10.1, 10.6], "optB88-vdW": [9.8, 10.4, 10.8], "RPBE": [9.9, 10.4, 10.8], "range": [0.6, 0.5, 0.4], "range_without_RPBE": [0.6, 0.5, 0.4]}}}, "in_rev-vdW-DF2": {"apart": {"cyclo[C(CH2CH3)(SiH)CHCHCHCH]*": "Si to 2 Ru and 1 Si; C to 1 Ru (×4)", "cyclo[C(CH2CH3)(Si)CHCHCHCH]*": "Si to 2 Ru and 1 Si; C to 1 Ru (×4)", "H*": "H to 1 Ru"}, "along_the_path": {"before": {"eV_against_the_top_on_the_structures_mesh": -0.33, "parting_Si9–H10_Å": 1.67, "bonded": "Si to 2 Ru and 1 Si; H to 1 Ru; C to 1 Ru (×4)"}, "top": {"eV_against_the_top_on_the_structures_mesh": 0.0, "parting_Si9–H10_Å": 3.32, "bonded": "Si to 2 Ru and 1 Si; H to 1 Ru; C to 1 Ru (×4)"}, "after": {"eV_against_the_top_on_the_structures_mesh": -0.33, "parting_Si9–H10_Å": 4.5, "bonded": "Si to 2 Ru and 1 Si; H to 1 Ru; C to 1 Ru (×4)"}}, "at_the_top": {"bonds_to_the_slab_Å": {"Si9–Ru(s)": [2.39, 2.41], "Si9–Si(s)": [2.44], "H10–Ru(s)": [1.75], "C11–Ru(s)": [2.32], "C13–Ru(s)": [2.27], "C15–Ru(s)": [2.27], "C17–Ru(s)": [2.31]}, "own_bonds_Å": {"C1–C5": 1.53, "C5–C8": 1.56, "C8–Si9": 1.99, "C8–C11": 1.53, "C11–C13": 1.42, "C13–C15": 1.49, "C8–C17": 1.53, "C15–C17": 1.43}, "bader_charge_e": -0.16, "bader_charges_e": {"C1": 0.02, "C5": 0.05, "C8": -0.54, "Si9": 0.82, "C11": -0.12, "C13": -0.13, "C15": -0.13, "C17": -0.12}, "work_function_eV": {"clean": 5.14, "with_it": 4.05}, "d_band_centre_of_the_bonded_atoms_when_clean_eV": -1.33, "largest_move_of_a_slab_atom_Å": 0.24, "wavenumbers_cm-1": "174i 73 81 127 151 167 189 210 258 276 289 302 349 367 412 436 558 596 729 746 778 798 803 843 888 908 918 957 978 1015 1035 1051 1076 1116 1217 1254 1289 1294 1316 1359 1361 1367 1425 1439 1448 2899 2924 2940 2991 3015 3070 3076 3087 3093", "structure_Å": "C1 0.00 0.00 4.66; H2 -0.16 -0.01 5.74; H3 0.95 0.51 4.46; H4 -0.80 0.61 4.21; C5 0.00 -1.43 4.11; H6 -0.96 -1.92 4.37; H7 0.80 -2.02 4.59; C8 0.19 -1.53 2.56; Si9 -1.27 -0.48 1.72; H10 -3.76 -2.61 1.16; C11 0.21 -3.02 2.21; H12 -0.59 -3.66 2.60; C13 1.56 -3.46 2.13; H14 1.91 -4.43 2.49; C15 2.44 -2.25 2.12; H16 3.47 -2.30 2.48; C17 1.61 -1.10 2.21; H18 2.00 -0.15 2.58; Si(s) -0.09 -1.36 -0.23; Ru(s) -2.74 -1.30 -0.01; Ru(s) -1.00 1.09 -0.07; Ru(s) -4.35 -3.67 -0.10; Ru(s) 0.71 -3.68 0.04; Ru(s) 2.37 -1.36 0.04"}}, "run_times": ["a search for a fragment's poses with the learned potential PET-MAD (82 atoms): 524 s on 16 vCPUs (Intel Xeon).", "a search for a step's saddles with the learned potential PET-MAD (82 atoms): 1,633 s on 16 vCPUs (Intel Xeon).", "rev-vdW-DF2 search for a saddle and its ends in our DFT code, with the learned potential PET-MAD choosing the steps, 2 runs (82 atoms): 422 to 828 s each on 16 vCPUs (AMD EPYC).", "rev-vdW-DF2 relaxation of a slab in our DFT code (64 atoms): 22 s on 16 vCPUs (AMD EPYC).", "rev-vdW-DF2 single point on a slab in our DFT code, with a search for lower electronic states, 3 runs (64 to 82 atoms): 13 to 806 s each on 16 vCPUs (AMD EPYC, Intel Xeon).", "r²SCAN+rVV10 single point on a slab in our DFT code, with a search for lower electronic states, 2 runs (64 to 82 atoms): 79 to 87 s each on 16 vCPUs (AMD EPYC).", "optB88-vdW single point on a slab in our DFT code, with a search for lower electronic states, 2 runs (64 to 82 atoms): 22 to 80 s each on 16 vCPUs (AMD EPYC, Intel Xeon).", "RPBE single point on a slab in our DFT code, with a search for lower electronic states, 2 runs (64 to 82 atoms): 19 to 32 s each on 16 vCPUs (AMD EPYC).", "searches for saddles and their ends with a learned potential, and not DFT (82 atoms): 7 s on one shared H100.", "rev-vdW-DF2 force constants of an adsorbate by finite differences in our DFT code, 3 runs (82 atoms): 380 to 556 s each on 16 vCPUs (AMD EPYC, Intel Xeon)."]}